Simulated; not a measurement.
{"formula": "MgW4O12", "space_group": "P-42m", "property": "electric field gradients and quadrupole couplings", "method": {"name": "r²SCAN+U (U = 3 eV on W)", "program": "dft", "known_error": "In our tests on 74 crystals, none a known magnet or with a U, 83 quadrupole couplings lay typically 10% from the measured ones, but small ones can be far off, and in four salts with nearly degenerate d orbitals Fe's Mössbauer splittings were mostly 1.6 to 3 times too large."}, "notes": ["The gradients are for atoms at rest. Vzz is the tensor's principal value of largest size. A coupling is the size of eQVzz/h, for the isotope's tabulated quadrupole moment Q (Stone, IAEA, INDC(NDS)-0833, 2021). A site's number counts its element's sites in the structure's order.", "Spin–orbit coupling is left out, which can move the gradients at and beside W. In our tests it moved some heavy elements' by next to nothing, and Bi's in Bi₂Se₃ by over half.", "We haven't compared a gradient at W with measurement, so the known error doesn't cover it.", "The gradients are those of the magnetic state, whose order, uneven filling of the orbitals or slight distortion can give a site a gradient or an asymmetry that the structure's symmetry forbids. Where it makes a site's atoms differ, the largest is given. An NQR line leaves out the hyperfine field of that order, which would split it.", "The remaining notes are on the crystal's structure and ground state.", "r²SCAN+U can choose the wrong magnetic order, or give one to a crystal that really has none."], "caution": "Some of these results are doubtful; see the notes after them.", "structure": {"cell": {"a": 5.284, "c": 7.645}, "sites": [["Mg", "1a", 0, 0, 0], ["W", "4m", 0, 0.5, 0.2533], ["O", "2e", 0.5, 0, 0], ["O", "2f", 0.5, 0, 0.5], ["O", "4n", 0.1837, 0.1837, 0.2289], ["O", "4n", 0.3026, 0.3026, 0.7479]], "relaxed_in": "r²SCAN+U (U = 3 eV on W)", "starting_structure": "a calculated one from the Materials Project"}, "values": {"sites": {"Mg": {"Vzz_1e21_V_per_m2": -1.84, "asymmetry": 0.0, "Vzz_axis": "along c", "isotope": "25Mg", "quadrupole_coupling_size_MHz": 8.85, "highest_NQR_line_MHz": 2.66}, "W": {"Vzz_1e21_V_per_m2": 16.1, "asymmetry": 0.08}, "O1": {"Vzz_1e21_V_per_m2": 3.75, "asymmetry": 0.79, "isotope": "17O", "quadrupole_coupling_size_MHz": 2.32, "highest_NQR_line_MHz": 0.635}, "O2": {"Vzz_1e21_V_per_m2": 1.99, "asymmetry": 0.64, "isotope": "17O", "quadrupole_coupling_size_MHz": 1.23, "highest_NQR_line_MHz": 0.346}, "O3": {"Vzz_1e21_V_per_m2": 3.78, "asymmetry": 0.73, "isotope": "17O", "quadrupole_coupling_size_MHz": 2.34, "highest_NQR_line_MHz": 0.648}, "O4": {"Vzz_1e21_V_per_m2": 2.56, "asymmetry": 0.69, "isotope": "17O", "quadrupole_coupling_size_MHz": 1.59, "highest_NQR_line_MHz": 0.442}}}, "ground_state": {"method": "r²SCAN+U", "program": "dft", "energy_above_hull_meV_per_atom": 113, "magnetic_order": "antiferromagnetic"}, "notes_on_the_results": {"notes": ["At W, O1, O2, O3 and O4, a coarser mesh of k-points may change the gradient by up to a quarter, or by 0.04 × 10²¹ V/m² where it is small.", "The remaining notes are on the crystal's structure and ground state.", "The crystal's relaxation began in space group P-4 with 17 atoms in the primitive cell, and ended within 0.03 Å of the higher symmetry of space group P-42m.", "Another structure of this formula, one from the Materials Project in space group Pm, lies 34 meV per atom below the crystal.", "The electrons with a U may settle in several states, and this is the lowest that a search found in this cell.", "The ground state's Fermi level lies about 1.2 eV above a gap of about 1.3 eV, with 4 electrons between them for every 34 atoms.", "The crystal comes out as a metal with its U, which suits insulators: a U favours moments, and an order of charges or orbitals that would open a gap can be missed."]}, "run_times": {"this_property": ["r²SCAN+U single point with electric field gradients, 2 runs (34 atoms, spin-polarised): 35 s (128 k-points) and 66 s (256 k-points) on 16 vCPUs (AMD EPYC)."]}}